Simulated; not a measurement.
{"formula": "CuGaCr4Se8", "space_group": "F-43m", "property": "orbital make-up of the electronic states", "method": {"name": "r²SCAN, with Löwdin's projections of the states", "program": "our DFT code", "known_error": "In our tests on 61 crystals, our DFT code and VASP agreed within 0.05 eV on a centre and 1 point on a share nine times in ten, but another choice of orbitals often changes a share by 10 to 60% of itself, and typically moves a centre by 0.1 eV, or by 0.3 for an early metal's d and 0.7 for a metal's p."}, "notes": ["Our DFT code projects the states on free atoms' orbitals, made orthogonal by Löwdin's method, and our own script averages over energy, so counts and shares are approximate.", "A shell's centre is the mean energy of the middle 80% of its filled states, over all its element's atoms, and its marks are the means around their 10% and 90% points. Its count includes its share of the bonds, so a formally empty shell has one too.", "Energies are from the Fermi level, and states are counted down to −12 eV, or −17 for Ga 4s, Ga 4p, Cr 3d and Se 4p. A shell may have gaps between its marks, so its centre is a mean and needn't be a level. Weight in a distant band can pull a mark far out, and the centre too.", "Densities of states are of both spins, and are converged to about 5%, except beside narrow peaks and in dips. Those at the Fermi level are averaged over about 0.1 eV, so beside a steep edge they take in its tail.", "The rest of the states lies in shells that aren't named, such as most elements' outer s, or in no orbital, as between the atoms. Most metals' empty p shells aren't projected on, so their neighbours' counts and shares take in part of that weight.", "These states are calculated without spin–orbit coupling, which would split Se 4p.", "The remaining notes are on the crystal's structure and ground state.", "r²SCAN can give a metal moments that are too large, or that the real one lacks, and can choose the wrong order."], "caution": "Some of these results are doubtful; see the notes after them.", "structure": {"cell": {"a": 10.495}, "sites": [["Cu", "4a", 0, 0, 0], ["Ga", "4c", 0.25, 0.25, 0.25], ["Cr", "16e", 0.629, 0.629, 0.629], ["Se", "16e", 0.3839, 0.3839, 0.3839], ["Se", "16e", 0.8672, 0.8672, 0.8672]], "relaxed_in": "r²SCAN", "starting_structure": "a calculated one from the Materials Project"}, "values": {"filled_shells": {"Cu 3d": {"electrons_per_atom": 9.7, "centre_eV": -1.76, "lower_mark_eV": -3.4, "upper_mark_eV": -0.7}, "Ga 4s": {"electrons_per_atom": 1.1, "centre_eV": -7.91, "lower_mark_eV": -13.9, "upper_mark_eV": -4.3}, "Ga 4p": {"electrons_per_atom": 1.7, "centre_eV": null, "lower_mark_eV": null, "upper_mark_eV": -2.1}, "Cr 3d": {"electrons_per_atom": 4.7, "centre_eV": -2.3, "lower_mark_eV": -4.8, "upper_mark_eV": -1.1}, "Se 4p": {"electrons_per_atom": 4.6, "centre_eV": -3.18, "lower_mark_eV": -5.3, "upper_mark_eV": -1.1}}, "states_at_the_fermi_level_per_eV_per_atom": 0.012, "mean_states_per_eV_per_atom_in_ranges_from_the_fermi_level": {"−1.5 to 0 eV": 0.69, "−0.3 to 0 eV": 0.35, "0 to 0.3 eV": 0.005, "0 to 1.5 eV": 0.17}, "shares_at_the_fermi_level_percent": {"Se 4p": 68, "Cu 3d": 14, "Cr 3d": 13, "the rest": 4}, "states_at_the_fermi_level_per_eV_per_atom_of_its_element": {"Cu 3d": 0.024, "Ga 4s": 0.0, "Ga 4p": 0.001, "Cr 3d": 0.006, "Se 4p": 0.014}}, "ground_state": {"method": "r²SCAN", "program": "our DFT code", "energy_above_hull_meV_per_atom": 0, "magnetic_order": "ferromagnetic", "kind_of_order_is_decided_in_this_method": false}, "notes_on_the_results": {"notes": ["Part of Ga 4p lies far down, among the s bands, which pull its lower mark down to −13.5 eV, and can pull its centre too, which comes out at −6.48 eV, so neither is given as a value.", "Averaged over about 0.1 eV, the curve that gives the ranges' means has 0.098 at its own Fermi level, so the figures at the Fermi level depend much on how the states are smeared and sampled.", "Within 1.5 eV of the Fermi level the density of states, per eV and atom and averaged over about 0.1 eV, is highest (1.68) at the lower end of that range. Within 1.5 eV of the Fermi level it is lowest (0.005) at +0.20 eV.", "The remaining notes are on the crystal's structure and ground state.", "The magnetic order is undecided, since the lowest states are too close to rank with confidence.", "The gap depends on the order: in r²SCAN and on the same k-points, another state, with opposed spins and no net moment, has a gap of 0.59 eV.", "The ground state's bands, in r²SCAN, touch or overlap only slightly, and that functional can close a real gap."]}, "run_times": {"this_property": ["Our DFT code, r²SCAN single point with density of states (14 atoms, 6×6×6 k-mesh, 11×11×11 k-mesh for the density of states, spin-polarised): 75 s on 16 vCPUs (AMD EPYC)."]}}